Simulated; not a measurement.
{"formula": "KMnF3", "space_group": "Pm-3m", "property": "the elastic constants, and the bulk, shear and Young's moduli", "method": {"name": "small strains, starting from the crystal as relaxed in revPBE+D3", "program": "our DFT code", "run_in": "revPBE+D3", "as_run": ["Our DFT code strained the relaxed crystal, in revPBE+D3."], "in_general": "The cell is strained slightly along each independent direction, its atoms are relaxed, and the elastic constants are read from the stresses, in the ground state's own method and magnetic order. The moduli are Hill's means for a dense polycrystal at 0 K. They say how a perfect crystal gives at first, and nothing of when it yields or breaks. Our DFT code, VASP or ABINIT gives the forces and stresses, and our own scripts fit the constants to them. Outside our DFT code they also relax the atoms, and they correct VASP's stress for its cutoff."}, "notes": ["Our DFT code strained the relaxed crystal, in revPBE+D3."], "structure": {"cell": {"a": 4.265}, "sites": [["K", "1a", 0, 0, 0], ["Mn", "1b", 0.5, 0.5, 0.5], ["F", "3c", 0, 0.5, 0.5]], "relaxed_in": "revPBE+D3", "starting_structure": "a measured one from the Crystallography Open Database"}, "values": {"bulk_modulus_in_GPa": 56, "shear_modulus_in_GPa": 26, "Young's_modulus_in_GPa": 68}, "notes_on_the_results": {"notes": ["Elastic constants in GPa (atoms relaxed under strains of about 1%): C₁₁ = 97.6, C₁₂ = 35.8, C₄₄ = 23.6.", "A polycrystal, by Hill's mean: bulk modulus 56.4 GPa, shear modulus 26.3 GPa, Young's modulus 68.2 GPa, Poisson's ratio 0.30."]}, "run_times": {"this_calculation": ["Our DFT code, revPBE+D3 relaxation in a fixed cell for the elastic constants, 3 runs (10 atoms, 5×5×5 k-mesh, spin-polarised, 1 step): 5 to 8 s each on 4 vCPUs (AMD EPYC), summing to 20 s."]}}